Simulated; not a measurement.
{"conductor": "CoSi2 (fluorite)", "space_group": "Fm-3m (225)", "shape": "a free-standing (111) film with both faces ending in Si that, as cut, lies 0.77 Å above the next layer, of Co", "atoms_in_the_bare_cut's_repeat": "Co10Si20", "cover_on_the_upper_face": "N", "nominal_thickness_nm_at_r²SCAN's_lattice": 3.07, "series": ["The (111) films of CoSi2 (fluorite) with both faces ending in Si that, as cut, lies 0.77 Å above the next layer, of Co, with N on the upper face", "Covers on the 3.07 nm (111) film of CoSi2 (fluorite) with both faces ending in Si that, as cut, lies 0.77 Å above the next layer, of Co"], "about": "The ballistic conductance counts the channels that are open along the current, with the atoms at rest. It's the most that this perfect periodic structure could pass, with ideal contacts, and isn't a resistivity: a real line conducts far less once it's longer than a mean free path, and roughness can scatter its surface's states most.", "method": "Plane-wave PAW DFT in VASP, in r²SCAN, PBEsol and RPBE, at 450 eV, with the datasets N, Si and Co, about 13 Å of vacuum and no dipole correction. The structure is r²SCAN's, and in PBEsol and RPBE it's scaled evenly to that method's own bulk volume, without being relaxed again. The self-consistent run, which gives the work function, has a Gaussian smearing of 0.06 eV, and k-points that span 60 Å or more. In its fixed potential we took the bands and their slopes at 290 k-points in r²SCAN. Our own script then continued each level linearly across its cell of that mesh, found the chemical potential at 300 K, and averaged the number of open channels over the electrons' energies. The bulk's values are calculated likewise, along the same direction. The nominal thickness is that of a layer that holds the conductor's atoms at the bulk's mean volume for an atom. The adsorption energy is over the bare film and half of a molecule of N2, at 0 K and with no zero-point energy, so a negative one binds. 1 fΩ m² is 10⁻¹⁵ Ω m², and one quantum is 77.5 µS.", "structure_found_by": "It's a flat cut through the crystal. It keeps r²SCAN's bulk lattice along its plane, in the shortest repeat. PBEsol relaxed all its atoms, both as cut and from a shaken start with no symmetry. The shaken one ended no lower, to within 9 meV, so r²SCAN then relaxed the other. Longer repeats and other packings weren't searched, so it needn't be the lowest form, and a real film might reconstruct or break up. One N atom in each repeat was then set on the upper face at 6 places in turn, and the whole film was shaken and relaxed in PBEsol. Those ended up to 0.00 eV apart, and r²SCAN relaxed the lowest, in any symmetry that it nearly had and that cost it no energy. Other coverages, other orders and starts beneath the face weren't tried. The cover has one atom in each repeat of the bare film, or 8.2 per nm². It's perfectly ordered, so it changes the bands but scatters nothing. Its atoms lie 3.8 Å apart, in rows that are 3.3 Å apart and run at 0° to [10-1] and 90° to [1-21]. r²SCAN's relaxation has 0.1 eV of smearing, and k-points that span 40 Å or more. With those it also tried a start with parallel moments and one with mixed signs. No moment of 0.1 μB stayed that lowers the cell by 3 meV, so the final runs start with no spin.", "tests": "Our sums gave free electrons' exact conductance within 1% in one, two and three dimensions, but they can miscount at a node or a small gap, usually upwards, unless the mesh there is very fine. Several metals' bulk conductances are within about 1% of those that a second code, our DFT code, gave by another method, and CoSi's and CuAl2's within 3%. A finer mesh moved most tested bulks' by at most about 1%. In seven films, of Cu, Ru, Mo, NiAl, MoP, CoSi and NbAs, a cutoff of 600 eV, 5 Å more vacuum, denser k-points or a finer mesh for the bands moved r²SCAN's conductance by at most 1.1%, its excess energy by 0.4% and its work function by 0.03 eV (0.7%). ", "lab_check": "The conductance hasn't been checked against measurements. The work functions missed our check, on 24 clean faces of ten elements, in films of 1.5 nm or more, against Derry, Kern and Worth's recommended values (as arXiv:1902.07811 quotes them). On average r²SCAN's were 0.28 eV (5.9%) off, PBEsol's 0.20 eV (4.2%) and RPBE's 0.41 eV (8.7%), mostly too low, where our mark was 5%. Their changes between faces were 38 to 43% off, against a mark of 35%, though about 89% had the right sign.", "results": {"r²SCAN": {"ballistic_conductance_along": {"[10-1]": {"in_quanta_of_2e2_over_h_per_nm_of_width": 27.7, "per_area_of_the_cross_section_per_fOhm_m2": 0.7, "the_bulk's_per_fOhm_m2": 0.799, "over_the_bulk's": 0.876, "over_the_bare_film's": 0.924, "quanta_with_the_chemical_potential_shifted_by_eV": {"-0.2": 30.5, "-0.1": 29.0, "+0.1": 26.3, "+0.2": 24.5}, "conductivity_over_the_bulk's_if_all_states_had_one_lifetime": 0.68}, "[1-21]": {"in_quanta_of_2e2_over_h_per_nm_of_width": 27.7, "per_area_of_the_cross_section_per_fOhm_m2": 0.699, "the_bulk's_per_fOhm_m2": 0.812, "over_the_bulk's": 0.861, "over_the_bare_film's": 0.918, "quanta_with_the_chemical_potential_shifted_by_eV": {"-0.2": 30.3, "-0.1": 28.9, "+0.1": 26.5, "+0.2": 24.6}, "conductivity_over_the_bulk's_if_all_states_had_one_lifetime": 0.67}}, "density_of_states_at_the_chemical_potential_per_eV_and_atom_of_the_conductor": 0.368, "the_bulk's_density_of_states": 0.32, "mean_of_the_two_faces'_work_functions_eV": 5.39, "adsorption_energy_eV_per_atom": 1.27}, "PBEsol": {"lengths_scaled_by": 0.9999, "ballistic_conductance_along": {"[10-1]": {"in_quanta_of_2e2_over_h_per_nm_of_width": 27.6, "per_area_of_the_cross_section_per_fOhm_m2": 0.698, "the_bulk's_per_fOhm_m2": 0.804, "over_the_bulk's": 0.868, "over_the_bare_film's": 0.922, "quanta_with_the_chemical_potential_shifted_by_eV": {"-0.2": 30.3, "-0.1": 29.1, "+0.1": 25.9, "+0.2": 24.2}, "conductivity_over_the_bulk's_if_all_states_had_one_lifetime": 0.659}, "[1-21]": {"in_quanta_of_2e2_over_h_per_nm_of_width": 27.9, "per_area_of_the_cross_section_per_fOhm_m2": 0.704, "the_bulk's_per_fOhm_m2": 0.819, "over_the_bulk's": 0.86, "over_the_bare_film's": 0.924, "quanta_with_the_chemical_potential_shifted_by_eV": {"-0.2": 30.2, "-0.1": 29.1, "+0.1": 26.1, "+0.2": 24.4}, "conductivity_over_the_bulk's_if_all_states_had_one_lifetime": 0.653}}, "density_of_states_at_the_chemical_potential_per_eV_and_atom_of_the_conductor": 0.387, "the_bulk's_density_of_states": 0.337, "mean_of_the_two_faces'_work_functions_eV": 5.34, "adsorption_energy_eV_per_atom": 1.02}, "RPBE": {"lengths_scaled_by": 1.0134, "ballistic_conductance_along": {"[10-1]": {"in_quanta_of_2e2_over_h_per_nm_of_width": 27.1, "per_area_of_the_cross_section_per_fOhm_m2": 0.676, "the_bulk's_per_fOhm_m2": 0.783, "over_the_bulk's": 0.863, "over_the_bare_film's": 0.922, "quanta_with_the_chemical_potential_shifted_by_eV": {"-0.2": 30.1, "-0.1": 28.7, "+0.1": 25.6, "+0.2": 23.6}, "conductivity_over_the_bulk's_if_all_states_had_one_lifetime": 0.659}, "[1-21]": {"in_quanta_of_2e2_over_h_per_nm_of_width": 27.3, "per_area_of_the_cross_section_per_fOhm_m2": 0.681, "the_bulk's_per_fOhm_m2": 0.798, "over_the_bulk's": 0.853, "over_the_bare_film's": 0.921, "quanta_with_the_chemical_potential_shifted_by_eV": {"-0.2": 29.9, "-0.1": 28.8, "+0.1": 25.8, "+0.2": 24.0}, "conductivity_over_the_bulk's_if_all_states_had_one_lifetime": 0.654}}, "density_of_states_at_the_chemical_potential_per_eV_and_atom_of_the_conductor": 0.402, "the_bulk's_density_of_states": 0.354, "mean_of_the_two_faces'_work_functions_eV": 5.22, "adsorption_energy_eV_per_atom": 1.5}}, "agreement_on_the_conductance_per_area": {"[10-1]": {"range_across_methods_as_percent_of_their_mean": 3, "it_is": "below the bulk's in every method"}, "[1-21]": {"range_across_methods_as_percent_of_their_mean": 3, "it_is": "below the bulk's in every method"}}, "inside_the_film": {"about": "In r²SCAN. The shares of the conductance along [10-1] weigh each state by its projections on the atoms' spheres, which favour d orbitals.", "layers": 30, "spacings_of_the_top_layers_in_the_bulk_and_here_A": [[0.767, 0.991], [0.767, 0.777], [1.534, 1.503]], "the_cover": {"atoms_per_nm2": 8.2, "height_over_the_conductor's_highest_atom_A": 0.5, "bonds_within_1.25_times_its_shortest_A": {"Si": [1.74, 2.15], "Co": [1.91]}, "percent_of_the_conductance": 2.2}, "percent_of_the_conductance_by_layer_from_the_top": [["Si", 1.2], ["Co", 6.2], ["Si", 1.0], ["Si", 0.9], ["Co", 7.1], ["Si", 1.0], ["Si", 1.0], ["Co", 7.4], ["Si", 1.0], ["Si", 1.0], ["Co", 7.3], ["Si", 1.0], ["Si", 1.0], ["Co", 7.8], ["Si", 1.0], ["Si", 1.0], ["Co", 7.2], ["Si", 1.0], ["Si", 1.0], ["Co", 7.5], ["Si", 1.0], ["Si", 0.9], ["Co", 7.9], ["Si", 1.1], ["Si", 1.1], ["Co", 7.9], ["Si", 1.1], ["Si", 1.3], ["Co", 10.1], ["Si", 1.9]], "surface_states": {"about": "States with over three quarters of their weight within 5 Å of the outermost atoms. We haven't tested which of them are topological.", "percent_of_the_conductance": 4, "percent_of_the_atoms_that_lie_there": 39}}, "structure_in_r²SCAN": {"repeat_A": [[3.757, 0.0, 0.0], [1.8785, 3.2536, 0.0]], "currents'_directions": {"[10-1]": [1.0, 0.0, 0.0], "[1-21]": [0.0, -1.0, 0.0]}, "atoms_A": [["Si", 3.755, 2.173, 7.594], ["Co", 1.877, 1.088, 8.246], ["Si", -0.002, 0.004, 9.018], ["Si", 1.877, 1.089, 10.535], ["Co", -0.002, 0.005, 11.32], ["Si", 3.755, 2.174, 12.078], ["Si", -0.002, 0.005, 13.624], ["Co", 3.755, 2.175, 14.381], ["Si", 1.876, 1.09, 15.141], ["Si", 3.753, 2.173, 16.682], ["Co", 1.874, 1.088, 17.442], ["Si", -0.004, 0.004, 18.216], ["Si", 1.875, 1.09, 19.744], ["Co", -0.003, 0.005, 20.516], ["Si", 3.754, 2.174, 21.276], ["Si", 0.0, 0.004, 22.817], ["Co", 3.758, 2.172, 23.578], ["Si", 1.879, 1.087, 24.343], ["Si", 3.76, 2.167, 25.879], ["Co", 1.881, 1.081, 26.643], ["Si", 0.003, -0.004, 27.413], ["Si", 1.881, 1.079, 28.941], ["Co", 0.001, -0.006, 29.713], ["Si", 3.759, 2.162, 30.468], ["Si", 0.015, -0.005, 32.012], ["Co", 3.777, 2.168, 32.77], ["Si", 1.891, 1.071, 33.551], ["Si", 3.765, 2.021, 35.054], ["Co", 1.923, 0.989, 35.831], ["Si", -0.227, -0.199, 36.823], ["N", 3.316, 3.146, 37.318]]}, "notes_on_the_results": {"doubts": ["In r²SCAN the cover is unstable to its molecules at this coverage."]}, "run_times": ["r²SCAN relaxation of a bulk crystal, in VASP, 2 runs (3 atoms): 20 to 49 s each on 16 vCPUs (AMD EPYC).", "r²SCAN bands of a bulk crystal, in VASP (3 atoms): 301 s on 32 vCPUs (AMD EPYC).", "PBEsol relaxation of a bulk crystal, in VASP, 2 runs (3 atoms): 12 to 26 s each on 16 vCPUs (AMD EPYC).", "PBEsol bands of a bulk crystal, in VASP (3 atoms): 138 s on 32 vCPUs (AMD EPYC).", "RPBE relaxation of a bulk crystal, in VASP, 2 runs (3 atoms): 9 to 20 s each on 16 vCPUs (AMD EPYC).", "RPBE bands of a bulk crystal, in VASP (3 atoms): 169 s on 32 vCPUs (AMD EPYC).", "PBEsol relaxation of a film, in VASP, 9 runs (30 to 31 atoms): 298 to 3,396 s each on 32 vCPUs (AMD EPYC, Intel Xeon).", "r²SCAN relaxation of a film, in VASP, 2 runs (30 to 31 atoms): 888 to 10,974 s each on 32 vCPUs (AMD EPYC, Intel Xeon).", "r²SCAN single point of a film, in VASP, 5 runs (30 to 31 atoms): 456 to 5,135 s each on 32 vCPUs (AMD EPYC).", "r²SCAN bands of a film, in VASP, 2 runs (30 to 31 atoms): 2,221 to 6,753 s each on 32 vCPUs (AMD EPYC).", "r²SCAN single point of a bulk crystal, in VASP (3 atoms): 129 s on 16 vCPUs (AMD EPYC).", "PBEsol bands of a film, in VASP, 2 runs (30 to 31 atoms): 618 to 4,539 s each on 32 vCPUs (AMD EPYC, Intel Xeon).", "PBEsol single point of a bulk crystal, in VASP (3 atoms): 29 s on 16 vCPUs (AMD EPYC).", "RPBE bands of a film, in VASP, 2 runs (30 to 31 atoms): 729 to 3,072 s each on 32 vCPUs (AMD EPYC, Intel Xeon).", "RPBE single point of a bulk crystal, in VASP (3 atoms): 45 s on 16 vCPUs (AMD EPYC).", "PBEsol relaxation of a film, in VASP, which ended unfinished, 2 runs (31 atoms): 3,678 to 3,767 s each on 32 vCPUs (AMD EPYC, Intel Xeon).", "r²SCAN relaxation of a molecule, in VASP, 2 runs (2 atoms): 21 to 35 s each on 16 vCPUs (AMD EPYC).", "r²SCAN single point of a molecule, in VASP (2 atoms): 20 s on 16 vCPUs (AMD EPYC).", "PBEsol single point of a film, in VASP (30 atoms): 313 s on 32 vCPUs (Intel Xeon).", "PBEsol relaxation of a molecule, in VASP, 2 runs (2 atoms): 8 to 25 s each on 16 vCPUs (AMD EPYC, Intel Xeon).", "PBEsol single point of a molecule, in VASP (2 atoms): 11 s on 16 vCPUs (AMD EPYC).", "RPBE single point of a film, in VASP (30 atoms): 481 s on 32 vCPUs (Intel Xeon).", "RPBE relaxation of a molecule, in VASP, 2 runs (2 atoms): 7 to 18 s each on 16 vCPUs (AMD EPYC, Intel Xeon).", "RPBE single point of a molecule, in VASP (2 atoms): 19 s on 16 vCPUs (AMD EPYC)."]}